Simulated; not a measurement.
{"formula": "UAu2Sn", "space_group": "I4/mmm", "property": "relaxed structure and formation energy", "method": {"name": "r²SCAN", "program": "dft", "known_error": "On compounds of Pa to Cm in our tests, with or without rVV10, it missed over 50 measured formation enthalpies by 0.07 to 0.08 eV per atom and 147 volumes by 2.2% on average."}, "notes": ["A learned potential took the relaxation's first steps, and DFT finished it. No distortion of lower symmetry was looked for, except any that an order of spins or orbitals brings, so the crystal may be unstable against one.", "The values with spin–orbit coupling rest on a further run, with no atom moved and the spins started along c. All the others leave it out. With Pa to Cm we haven't tested the coupling's effect on the formation energy, which can differ much between functionals.", "The hull is built from a list of measured and predicted phases of these elements, in the same method. Most of those were relaxed by a learned potential and then loosely by DFT, which in a few left the potential's cell as it was.", "In our tests the cohesive energies of 22 transition metals missed by 0.4 eV per atom on average, and a compound carries its elements' errors in proportion.", "In our tests the cohesive energies of Th to Cm missed by up to 1 eV per atom.", "The states at the Fermi level are averaged over about 0.1 eV.", "The formation energy is relative to α-U, fcc Au and grey Sn.", "r²SCAN puts grey tin, the reference for Sn, about 0.1 eV per atom too far below white tin, the metal (against the real difference in Mehl et al., arXiv:2010.07168). So a metal's formation energy can be about 0.1 eV too high for each Sn atom, as our fit to measured intermetallics also finds, with a wide scatter. That changes its energy above the hull only where elemental Sn is a competing phase.", "A partly filled 5f shell has several states in r²SCAN, and a calculation can end in one that is up to 0.1 eV per atom above the lowest, with another gap and another ranking of the magnetic orders. In our tests, r²SCAN's volumes for metals with moments on uranium ran from 4% too small to 7% too large. An order of the 5f electrons can distort a crystal far more here than it really does: in our tests it strained a cubic one by 3.5%.", "The moments on uranium are the spins alone, without the orbital moment, which opposes the spin and is usually as large or larger. The real moments on uranium, and their order, may be quite different, and in many such metals they vanish.", "Uranium has no stable isotope, so this crystal is radioactive.", "DFT can miss strong correlation in the 5f bands of uranium, so the real states at the Fermi level may be quite different.", "r²SCAN can give a metal moments that are too large, or that the real one lacks, and can choose the wrong order."], "caution": "Some of these results are doubtful; see the notes after them.", "values": {"formation_energy_eV_per_atom": -0.437, "energy_above_hull_meV_per_atom": 0, "cohesive_energy_eV_per_atom": 4.33, "band_gap_eV": 0.0, "states_at_fermi_level_per_eV_per_atom": 0.42, "unenhanced_sommerfeld_coefficient_mJ_per_K2_per_mol_of_atoms": 1.0, "density_g_per_cm3": 14.03, "volume_Å3_per_atom": 22.21, "magnetic_order": "antiferromagnetic", "kind_of_order_is_decided_in_this_method": true, "net_moment_μB_per_formula_unit": 0.0, "formation_energy_with_spin_orbit_eV_per_atom": -0.426, "band_gap_with_spin_orbit_eV": 0.0, "states_at_fermi_level_with_spin_orbit_per_eV_per_atom": 0.47, "dimensions_of_bonding": 3, "is_polar": false, "nearest_neighbours_Å": {"Au–Sn": 3.07, "U–Au": 3.07}, "neighbours": {"U": "8 Au at 3.07 Å and 4 Sn at 3.46 Å [2 more Sn at 3.71 Å]", "Au": "4 U at 3.07 Å, 4 Sn at 3.07 Å and 4 Au at 3.46 Å", "Sn": "8 Au at 3.07 Å and 4 U at 3.46 Å [2 more U at 3.71 Å]"}, "lowest_mixture_of_other_formulas": [{"formula": "UAu2", "space_group": "P6/mmm", "share_of_atoms": 0.429, "formation_energy_eV_per_atom": -0.482, "structure_is_from": "the Materials Project"}, {"formula": "U3Au3Sn4", "space_group": "I-43d", "share_of_atoms": 0.357, "formation_energy_eV_per_atom": -0.404, "structure_is_from": "the Materials Project"}, {"formula": "AuSn", "space_group": "P6_3/mmc", "share_of_atoms": 0.214, "formation_energy_eV_per_atom": -0.13, "structure_is_from": "the Materials Project"}], "energy_above_that_mixture_meV_per_atom": -58}, "measured": ["Measured at an unlisted temperature, in space group Fm-3m: a = 6.963 Å (Journal of Magnetism and Magnetic Materials 76, 231, 1988; COD 1510466). The relaxed volume is 5.3% larger. The relaxed crystal is less symmetric than the measured one: its cell's shape differs by strains of up to 4.5%.", "Measured on USnAu2 (Fm-3m): volume 21.10 Å³/atom (diffraction)."], "structure": {"cell": {"a": 4.896, "c": 7.413}, "sites": [["U", "2a", 0, 0, 0], ["Au", "4d", 0, 0.5, 0.25], ["Sn", "2b", 0, 0, 0.5]], "relaxed_in": "r²SCAN", "before_relaxation": {"source": "a measured one from the Crystallography Open Database", "space_group": "Fm-3m", "cell": {"a": 6.963}, "sites": [["U", "4a", 0, 0, 0], ["Au", "8c", 0.25, 0.25, 0.25], ["Sn", "4b", 0.5, 0.5, 0.5]]}}, "notes_on_the_results": {"notes": ["Its volume ends 5% larger than in the measured structure from which it began, which is beyond the usual error.", "The crystal's relaxation began in space group Fm-3m with 4 atoms in the primitive cell, and didn't keep that symmetry.", "No other structure of this formula was found to lie lower."]}, "run_times": {"relaxation_and_ground_state": ["r²SCAN single point, 6 runs: from 5 s (4 atoms, 8×8×8 k-mesh, light settings) to 46 s (8 atoms, 256 k-points, spin-polarised, light settings) on 4 vCPUs (AMD EPYC), summing to 2.0 min.", "r²SCAN single point, 5 runs (spin-polarised): from 19 s (16 atoms, 128 k-points, light settings) to 2.0 min (16 atoms, 864 k-points) on 16 vCPUs, summing to 4.7 min.", "r²SCAN relaxation (4 atoms, 432 k-points, spin-polarised, 5 steps): 34 s on 4 vCPUs (AMD EPYC).", "r²SCAN relaxation, 5 runs (spin-polarised): from 34 s (8 atoms, 216 k-points, 6 steps) to 2.1 min (8 atoms, 1,728 k-points, 5 steps) on 16 vCPUs (AMD EPYC), summing to 6.6 min.", "r²SCAN single point with band energies (16 atoms, 864 k-points, bands at 70 k-points, spin-polarised): 92 s on 16 vCPUs (AMD EPYC).", "r²SCAN single point with density of states (16 atoms, 75 k-points, 600-point k-mesh for the density of states, spin-polarised): 32 s on 16 vCPUs (AMD EPYC).", "r²SCAN+SOC single point with density of states (16 atoms, 75 k-points, 600-point k-mesh for the density of states): 7.3 min on 16 vCPUs (AMD EPYC).", "Together these used 5.7 vCPU-hours."]}}